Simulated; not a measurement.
{"formula": "Ba2TaN3", "space_group": "C2/c", "property": "Seebeck coefficient against doping and temperature", "of": {"carriers": "holes"}, "method": {"name": "Boltzmann equation at a constant relaxation time, on r²SCAN's bands with spin–orbit coupling", "program": "The DFT code and BoltzTraP2 26.3.1", "known_error": "In our only tests with gaps over 1 eV in r²SCAN, on three oxides and TiCoSb, whose gaps reach 2.2 eV, it fell short of all 14 measured coefficients, typically by a third. Our checks add no k-points between the lines that a note describes, so a value can occasionally be off by several times what they show, above all where many bands cross near an edge, as in a supercell."}, "notes": ["Each mass is that of one parabolic band with as many holes and the same conductivity or Seebeck coefficient.", "The values without an axis are for grains of all orientations side by side. In so low a symmetry the axes are the conductivity's principal ones, which are found anew at each doping and temperature.", "While one sign of carrier conducts, the coefficient depends on how the relaxation time changes with energy, and not on its length. The second set of values has scattering in proportion to the density of states, which in doped crystals missed measurements by more, nearly always falling short, and sometimes had the wrong sign.", "Doping only moves the Fermi level in the static crystal's bands, which is crude at 10²¹ per cm³. Phonon drag and polarons are left out, and whether the crystal can be so doped or so heated isn't calculated.", "The remaining notes are on the crystal's structure and ground state.", "One of its competing phases is an azide, and r²SCAN makes azides too stable beside N₂. So an azide can seem stable though the real one would release energy by giving off N₂.", "The gap in r²SCAN is typically 20 to 30% too narrow, by our tests."], "caution": "Some of these results are doubtful; see the notes after them.", "structure": {"cell": {"a": 6.171, "b": 11.853, "c": 13.303, "beta": 91.19}, "sites": [["Ba", "8f", 0.2435, 0.1141, 0.4238], ["Ba", "8f", 0.2495, 0.1977, 0.859], ["Ta", "8f", 0.2403, 0.4972, 0.3336], ["N", "4e", 0, 0.0072, 0.25], ["N", "4e", 0, 0.5599, 0.25], ["N", "8f", 0.1911, 0.3428, 0.3713], ["N", "8f", 0.2255, 0.0903, 0.0503]], "relaxed_in": "r²SCAN", "starting_structure": "a calculated one from the Materials Project"}, "values": {"net_doping_per_cm3": [1e+18, 1e+19, 1e+20, 1e+21], "seebeck_coefficient_microvolt_per_K": {"300 K": [704, 506, 311, 132], "600 K": [785, 587, 389, 195], "900 K": [827, 628, 430, 234]}, "seebeck_coefficient_with_scattering_by_density_of_states_microvolt_per_K": {"300 K": [615, 417, 223, 66], "600 K": [728, 530, 333, 149], "900 K": [791, 592, 395, 204]}, "seebeck_coefficient_by_axis_microvolt_per_K": {"best conducting": {"300 K": [704, 506, 311, 134], "600 K": [791, 592, 394, 202], "900 K": [836, 637, 439, 244]}, "second": {"300 K": [701, 503, 306, 120], "600 K": [null, null, null, null], "900 K": [null, null, null, null]}, "third": {"300 K": [710, 512, 317, 140], "600 K": [783, 584, 386, 190], "900 K": [812, 614, 416, 216]}}, "conductivity_over_relaxation_time_1e18_per_ohm_m_s": {"300 K": [0.0075, 0.074, 0.72, 5.7], "600 K": [0.0044, 0.043, 0.43, 3.8], "900 K": [0.0032, 0.032, 0.32, 2.9]}, "conductivity_over_relaxation_time_by_axis_1e18_per_ohm_m_s": {"best conducting": {"300 K": [0.012, 0.12, 1.2, 9.5], "600 K": [0.0073, 0.073, 0.72, 6.5], "900 K": [0.0055, 0.055, 0.55, 5.1]}, "second": {"300 K": [0.0056, 0.056, 0.55, 4.1], "600 K": [null, null, null, null], "900 K": [null, null, null, null]}, "third": {"300 K": [0.0044, 0.044, 0.43, 3.5], "600 K": [0.0026, 0.026, 0.26, 2.3], "900 K": [0.0019, 0.019, 0.18, 1.7]}}, "fermi_level_below_the_valence_band_top_eV": {"300 K": [-0.15, -0.09, -0.03, 0.05], "600 K": [-0.37, -0.25, -0.13, 0.0], "900 K": [-0.6, -0.43, -0.25, -0.06]}, "conductivity_mass_in_electron_masses": {"300 K": [3.8, 3.8, 3.9, 5.0], "600 K": [6.5, 6.5, 6.6, 7.4], "900 K": [8.9, 8.9, 8.9, 9.7]}, "seebeck_mass_in_electron_masses": {"300 K": [5.1, 5.1, 5.2, 5.1], "600 K": [4.8, 4.8, 4.8, 4.6], "900 K": [4.4, 4.4, 4.4, 4.3]}, "highest_power_factor_over_relaxation_time_1e10_W_per_m_K2_s": {"300 K": 11, "600 K": 14, "900 K": 16}, "doping_at_that_power_factor_per_cm3": {"300 K": 5e+20, "600 K": 1e+21, "900 K": 1e+21}, "seebeck_coefficient_at_that_power_factor_microvolt_per_K": {"300 K": 177, "600 K": 195, "900 K": 234}, "gap_of_these_bands_eV": 2.37}, "ground_state": {"method": "r²SCAN", "program": "dft", "energy_above_hull_meV_per_atom": 0, "magnetic_order": "none"}, "notes_on_the_results": {"notes": ["The bands have a gap of 2.37 eV, against a gap of 2.38 eV without spin–orbit coupling.", "The sums count the calculated bands' states within 1.2 eV of the band edges, with BoltzTraP2's limit on the Fermi function's argument (fd._FD_XMAX) set to 60. For the second set, our script finds the mean squared velocity at each energy in bins of 0.005 meV, on up to eight randomly shifted k-meshes.", "BoltzTraP2 interpolated the bands from 293 k-points that symmetry leaves distinct, and misses further points near the edges by about 2 meV. The crystal's lattice planes lie up to 13.3 Å apart, so each k-point near a band edge was put on a line of 12 across the zone, at right angles to those planes. As a check, the sums were repeated with lines of half as many, and with a Fourier series that is smoother from one line to the next, each time with other random shifts. That changes the given tables of Seebeck coefficients and conductivities by 5% or less, with a coefficient's size taken as at least 86 μV/K and at most 500. Any that it changes by over 5%, or doesn't give, is null, as is an axis's coefficient wherever its conductivity is. So is any mass or power factor that rests on one, or itself changes by over 10%, or whose best doping isn't settled.", "The highest power factor is sought among the dopings of 10¹⁷ to 10²¹ per cm³ that give the coefficient the carriers' own sign, and leave the Fermi level within 0.5 eV of the gap. At 600 and 900 K it is still rising at one of those limits."]}, "run_times": {"this_property": ["r²SCAN+SOC single point with band energies, 3 runs (24 atoms, 24 k-points): from 25 s (bands at 16 k-points) to 64 s (bands at 63 k-points) on 16 vCPUs (AMD EPYC), summing to 2.2 min.", "r²SCAN+SOC single point with band energies, 2 runs (24 atoms, 24 k-points, bands at 107 k-points): 3.9 to 11 min each on 16 vCPUs (Intel Xeon).", "BoltzTraP2, band interpolation and Boltzmann transport, 3 runs (24 atoms, 24 bands): from 16 s (293 irreducible k-points) to 21 s (191 irreducible k-points) on 4 vCPUs (AMD EPYC), summing to 56 s.", "Together these used 4.6 vCPU-hours."]}}